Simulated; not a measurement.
{"formula": "Ca5As3F", "space_group": "I4/mcm", "property": "spin–orbit splittings at the band edges", "method": {"name": "r²SCAN with spin–orbit coupling", "program": "dft", "known_error": "In our tests on 11 semiconductors with no atom heavier than tellurium, r²SCAN's split-off energies were typically 5% under the measured ones (in Carrier and Wei, arXiv:cond-mat/0403409), while its gaps are usually too narrow, and its spin splittings have had only one test against measurement (Sakano et al., arXiv:1205.3005)."}, "notes": ["The bands, and so the gap, were made self-consistent with spin–orbit coupling, with no atom moved.", "The crystal has an inversion, which with time reversal keeps every level twofold, so no band's spins are split.", "Coordinates of k are in the reciprocal axes of the conventional cell.", "The remaining notes are on the crystal's structure and ground state.", "The gap in r²SCAN is typically 20 to 30% too narrow, by our tests."], "structure": {"cell": {"a": 8.008, "c": 13.416}, "sites": [["Ca", "4c", 0, 0, 0], ["Ca", "16l", 0.1514, 0.6514, 0.137], ["As", "4a", 0, 0, 0.25], ["As", "8h", 0.3437, 0.8437, 0], ["F", "4b", 0, 0.5, 0.25]], "relaxed_in": "r²SCAN", "starting_structure": "a guess, made by putting other elements into another crystal's structure, and relaxing or resizing it with learned potentials"}, "values": {"r²SCAN_gap_without_the_coupling_eV": 1.35, "r²SCAN_gap_with_the_coupling_eV": 1.28, "valence_top_at": "Γ", "conduction_bottom_at": "zone-boundary point k = (0.5, 0.5, 0)", "valence_spin_splitting_meV": 0, "valence_spin_splitting_coefficient_α_eV_Å": 0, "conduction_spin_splitting_meV": 0, "conduction_spin_splitting_coefficient_α_eV_Å": 0}, "ground_state": {"method": "r²SCAN", "program": "dft", "energy_above_hull_meV_per_atom": 0, "magnetic_order": "none"}, "notes_on_the_results": {"notes": ["Without the coupling, neither edge is a threefold level that lies clear of the other bands, so no split-off energy is given."]}, "run_times": {"this_property": ["r²SCAN+SOC single point with band energies (18 atoms, 3×3×3 k-mesh, with a search for the band edges over many further k-points): 19 s on 16 vCPUs (AMD EPYC)."]}}